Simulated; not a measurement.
{"formula": "Sr2NiZn7", "space_group": "P-4m2", "property": "optical response and colour of a metal", "method": {"name": "r²SCAN", "program": "dft", "known_error": "In our tests on 21 metals, its reflectance near 633 nm missed the measured one by 4 percentage points in the median, but by 19 to 28 in copper, TiN and AuAl₂, and in an earlier test by 38 in VN."}, "notes": ["The spectrum is that of independent particles, without local fields or spin–orbit coupling. The free electrons' damping isn't calculated, but taken as 0.1 eV. The transitions between bands are smeared by 0.1 eV, and their lifetimes, which would smooth peaks and dips, are left out.", "A reflectance is a flat surface's at normal incidence, and the colour is that of its mirror reflection in daylight. They and ε are means over polarisations. The film is free-standing and has that mean ε, and the sunlight is AM1.5G. The sphere is far smaller than the wavelength, and a value for a range is a mean over photon energy. The dip is the lowest clear local minimum from 390 to 750 nm, and its place is only rough.", "The lowest plasmon is taken as the first energy at which ε₁ rises through zero with an ε₂ under 2, or under 5 if that zero is sharp. The strongest peak of energy loss can lie far higher. Over 8 eV ε₁ often grazes zero, so the plasmon can be many eV wide, and another zero could have counted. Its energy hasn't been tested against measurement."], "values": {"unscreened_plasma_energy_of_free_electrons_eV": 5.24, "least_unscreened_plasma_energy_over_polarisations_eV": 3.83, "polarisation_of_plasmon_and_onset": "across c", "lowest_plasmon_eV": 10.92, "interband_onset_eV": null, "reflectance_percent": {"450 nm": 63, "550 nm": 67, "633 nm": 71, "650 nm": 71}, "permittivity_at_633_nm": {"ε1": -13, "ε2": 14}, "dip_in_reflectance": {"wavelength_nm": 500, "reflectance_percent": 62}, "interband_ε2": {"0.5 eV": 76, "0.75 eV": 48, "1 eV": 35, "1.25 eV": 26, "1.5 eV": 23, "2 eV": 13, "3 eV": 6.8, "5 eV": 4.6}, "plasmonic_quality_−ε1/ε2_at_633_nm": 0.93, "colour_CIELAB": {"L*": 85, "a*": 3, "b*": 3, "C*": 4}, "sunlight_absorbed_by_an_opaque_piece_percent": 28, "daylight_through_a_10_nm_film_percent": 31, "width_of_hyperbolic_range_eV": 0.0, "absorption_of_a_small_sphere_in_water_um2_per_um3": {"400 to 700 nm": 20, "700 to 1350 nm": 4.1}, "mean_interband_ε2_from_800_to_2500_nm": 39}, "structure": {"cell": {"a": 4.32, "c": 10.406}, "sites": [["Sr", "2g", 0, 0.5, 0.2418], ["Ni", "1a", 0, 0, 0], ["Zn", "1b", 0.5, 0.5, 0], ["Zn", "1c", 0.5, 0.5, 0.5], ["Zn", "1d", 0, 0, 0.5], ["Zn", "2g", 0, 0.5, 0.631], ["Zn", "2g", 0, 0.5, 0.8848]], "relaxed_in": "r²SCAN", "starting_structure": "a calculated one from the Alexandria database"}, "ground_state": {"method": "r²SCAN", "program": "dft", "energy_above_hull_meV_per_atom": 65, "magnetic_order": "none"}, "notes_on_the_results": {"notes": ["The free electrons' plasma energy is 5.24 eV (5.8 across c and 3.8 along c). The plasmon is given for light polarised across c, where the crystal conducts best. With the transitions between bands, the lowest plasmon lies at 10.92 eV, where that polarisation's ε₁ rises through zero and ε₂, with the free electrons' part, is 0.69.", "For light polarised across c, the ε₂ of the transitions between bands is already over 1 at 0.3 eV, the lowest energy that is looked at, so no onset is given. A clear window, in which it stays under 1 just above the plasmon, is looked for only where the plasmon lies under 5 eV.", "At 633 nm, depending on the polarisation, it reflects 73% across c and 66% along c, a contrast of 7 points.", "The absorption of a small sphere of it in water has no strong, clear peak between 0.5 and 5 eV, but rises to 110 μm² per μm³ by 5 eV. The sphere's plasmon needs ε₁ near −3.5 and a small ε₂."]}, "run_times": {"this_property": ["r²SCAN single point with independent-particle optics (10 atoms, 294 k-points, 147-point k-mesh for the optics, 137 bands, k·p interpolation between the k-points): 95 s on 4 vCPUs (AMD EPYC)."]}}